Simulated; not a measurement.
{"material": "amorphous SiO₂/largely crystalline HfO₂ with an oxide layer of 75% La and 25% Mg", "family": "dipole layers between amorphous silica and largely crystalline hafnia", "design": {"dopant": "La", "codopant": "Mg", "share": 25}, "added_cations_1e14_per_cm2": {"La": 5.44, "Mg": 1.81}, "method": "Learned potentials made this structure. NEP89 quenched the two films, and PET-MAD relaxed them, and then, with every mass set to 25 u, melted the middle of the stack at 5000 K, held it at 3200 K for 4.5 ps, cooled it to 1400 K in 9 ps and then to 100 K, and relaxed it. r²SCAN at 500 eV (PAW, Γ point, dipole correction) then relaxed it for up to 12 steps, towards 0.12 eV/Å. Atoms tagged 0 stayed where the potentials put them, and those tagged 2 moved as one body. The undoped stacks' and crystalline oxides' values were calculated beforehand in the DFT code, with the same PAW files. A threshold shift is the vacuum step of a blank, which is the same stack with a layer of HfO₂, less this stack's.", "check_against_measurements": "This method missed its check: for six elements, differences between mean shifts were 0.32 V off, where 0.25 was allowed and predicting no change gives 0.44. That supports a large change's direction, and not its size. The other quantities are unchecked.", "limits": "There is no silicon channel, gate metal or fixed charge, and the layer was put at the interface by hand. The potentials have no explicit long-range electrostatics. PET-MAD's energies favour large dipoles more than r²SCAN's do, so it probably exaggerates differences between layers. The slab's free faces can set its gap. The melt's height is fixed by an assumed volume for each oxide, which the added thickness mostly repeats.", "note": "This is one small glass. Its step scatters from glass to glass by 0.6 to 1.2 V, depending on the layer, so only the mean of many is a prediction. A state's shares are as the DFT code divides it among the atoms, and another division would give other shares.", "zero_of_the_shifts": "The blank only adds HfO₂ to HfO₂, which should shift nothing, yet its vacuum step lies 0.26 ± 0.05 V from that of the stack with no layer, for an unknown cause. So the zero of these shifts is unsure by about that much, and those from the blank were mostly more negative than the measured ones.", "threshold_shift_of_all_cells_V": {"mean": -0.544, "standard_error": 0.069, "cells": 126, "mean_from_the_stack_with_no_layer": -0.279}, "r2SCAN": {"vacuum_step_hafnia_less_silica_eV": -1.247, "slab_gap_eV": 4.443, "highest_filled_state_shares": {"O": 0.95, "Si": 0.0, "Hf": 0.04, "La": 0.01, "Mg": 0.0}, "lowest_empty_state_shares": {"O": 0.51, "Si": 0.0, "Hf": 0.32, "La": 0.1, "Mg": 0.07}, "threshold_shift_V": -0.583, "largest_force_left_eV_per_angstrom": 0.338, "dopants": {"La": {"effective_coordination_number": 5.75, "oxygen_bond_angstrom": 2.44, "share_of_its_oxygens_on_Si": 0.29, "share_of_its_oxygens_on_Hf": 0.79}, "Mg": {"effective_coordination_number": 3.57, "oxygen_bond_angstrom": 2.063, "share_of_its_oxygens_on_Si": 0.29, "share_of_its_oxygens_on_Hf": 0.86}}, "Si_O_Si_bridges": 42, "oxygens_on_one_Si": 12, "O_O_bonds": 0}, "structure_from_the_learned_potentials": {"cell_angstrom": [10.5, 10.5, 29.0], "elements": "O O Si O O Si O O O O Si Si O Si O O Si Si Si O Si O O O Si Si O O O O Si Si O O O O Si O O O O O Si O Si Si O Si O O O O Si O O O O O O O O Si O Si Si Si O O Si O O O O O Hf O O O O O O Hf Hf Hf Hf O Hf Hf O O O O O O O Hf O Hf O O O O O O Hf O Hf Hf O O Hf O Hf O O O O O Hf Hf Hf O O Hf O O O Hf O O O Hf Hf O O Hf O O O O Hf Hf O O La O O La O O O O O Mg O O O Mg La O La La La", "tags": "1001110011011110011100101001010001101000000101000011000101100111111101012112212121111221111122222121122112221122212211111111222211122122121122221111111111111111111", "positions_angstrom": [[9.787, 7.006, 11.657], [4.109, 6.675, 7.357], [1.584, 4.051, 7.88], [9.324, 1.097, 10.008], [7.457, 5.598, 11.023], [1.486, 3.991, 11.083], [2.352, 7.379, 5.604], [8.678, 5.124, 7.497], [3.656, 2.195, 9.783], [8.85, 3.552, 9.627], [1.629, 8.667, 6.324], [8.425, 6.333, 12.16], [3.493, 10.269, 13.052], [1.37, 9.064, 9.415], [9.467, 9.45, 15.375], [1.655, 8.47, 7.951], [7.398, 9.168, 8.413], [2.143, 9.953, 13.99], [6.524, 8.726, 13.077], [1.252, 8.844, 13.204], [3.836, 0.393, 6.182], [2.869, 3.189, 7.412], [2.99, 6.495, 13.058], [0.127, 3.354, 7.716], [4.53, 6.509, 12.579], [7.943, 5.652, 6.133], [7.91, 9.407, 5.313], [10.323, 9.208, 9.788], [6.96, 10.434, 7.493], [2.006, 8.013, 10.476], [5.672, 6.67, 7.777], [6.789, 10.482, 5.872], [5.194, 10.15, 5.632], [1.98, 0.081, 9.431], [2.968, 3.648, 11.742], [5.534, 3.272, 6.538], [9.169, 10.066, 10.526], [0.074, 8.82, 5.836], [6.182, 8.06, 8.473], [6.534, 6.389, 6.446], [7.602, 4.289, 5.261], [2.514, 9.981, 5.93], [3.943, 3.288, 6.183], [4.305, 10.316, 10.42], [9.007, 8.393, 6.039], [4.634, 0.164, 11.969], [3.984, 0.674, 7.788], [2.973, 6.073, 6.351], [8.116, 2.613, 7.164], [3.692, 1.853, 5.428], [0.41, 2.775, 11.227], [1.7, 4.366, 9.514], [9.042, 3.619, 8.012], [3.614, 4.779, 5.529], [7.008, 1.477, 5.228], [4.924, 6.409, 11.012], [8.846, 6.849, 5.486], [1.282, 0.772, 14.387], [7.759, 9.531, 9.915], [8.65, 8.45, 7.638], [5.913, 5.393, 8.745], [3.476, 0.66, 9.302], [6.078, 9.99, 12.182], [9.334, 2.503, 10.79], [4.241, 2.902, 11.091], [6.006, 5.353, 10.364], [9.184, 10.01, 12.104], [5.518, 3.865, 10.84], [7.038, 2.917, 5.998], [7.527, 7.612, 12.589], [1.665, 5.462, 7.102], [4.879, 1.791, 12.107], [0.513, 6.057, 23.766], [1.726, 4.361, 14.854], [0.297, 4.281, 19.565], [8.153, 7.798, 21.757], [5.432, 0.803, 21.952], [4.259, 2.468, 20.14], [8.197, 2.546, 23.711], [3.832, 9.495, 20.137], [0.507, 2.557, 23.771], [5.464, 9.355, 18.808], [2.854, 7.528, 19.611], [8.669, 2.919, 16.957], [6.181, 5.914, 17.624], [0.506, 9.56, 23.772], [6.905, 4.297, 23.338], [8.601, 7.861, 19.609], [6.91, 6.942, 16.004], [9.09, 8.221, 17.731], [5.098, 7.885, 13.251], [5.479, 4.358, 18.753], [8.153, 4.295, 21.753], [8.197, 9.543, 23.717], [5.432, 4.302, 21.948], [1.655, 7.808, 23.343], [0.182, 0.805, 21.955], [2.948, 1.006, 19.591], [2.903, 7.814, 21.756], [4.505, 5.828, 16.222], [7.216, 2.477, 15.604], [8.153, 0.794, 21.759], [5.432, 7.806, 21.95], [1.788, 0.764, 18.024], [1.212, 7.228, 12.062], [0.18, 7.807, 21.956], [4.317, 2.553, 22.238], [6.903, 7.798, 23.342], [4.571, 3.072, 14.938], [4.215, 7.852, 18.062], [1.653, 0.807, 23.346], [8.202, 6.042, 23.712], [9.568, 2.552, 22.24], [1.753, 2.895, 19.728], [5.756, 2.551, 23.766], [2.948, 9.559, 23.716], [7.73, 4.641, 17.646], [9.412, 1.054, 17.611], [3.456, 4.249, 19.458], [3.656, 4.742, 14.792], [7.846, 8.654, 16.213], [0.929, 5.111, 12.1], [6.745, 7.309, 18.944], [8.596, 0.834, 19.484], [2.904, 4.306, 21.752], [2.954, 6.058, 23.707], [2.951, 2.561, 23.714], [9.57, 6.052, 22.24], [4.189, 6.048, 20.186], [9.621, 9.599, 20.118], [9.395, 2.691, 20.134], [9.566, 9.554, 22.243], [6.902, 0.798, 23.343], [7.291, 2.178, 18.608], [5.76, 6.051, 23.762], [4.32, 6.054, 22.234], [3.261, 3.516, 17.531], [0.182, 4.302, 21.954], [9.489, 6.029, 20.071], [10.388, 3.835, 17.701], [1.658, 4.305, 23.341], [4.316, 9.555, 22.241], [5.755, 9.551, 23.769], [2.903, 0.812, 21.759], [9.417, 0.687, 13.95], [6.849, 9.344, 14.498], [5.16, 5.241, 13.374], [5.326, 2.397, 17.181], [8.669, 5.229, 13.334], [1.836, 5.592, 19.334], [6.195, 9.541, 16.945], [7.2, 9.832, 19.584], [2.6, 9.288, 15.407], [10.466, 4.349, 13.86], [8.481, 2.502, 12.164], [9.797, 2.924, 15.175], [4.486, 0.555, 18.287], [7.288, 3.87, 19.725], [1.457, 2.557, 16.421], [1.3, 8.268, 18.804], [6.828, 3.489, 13.58], [4.586, 8.222, 15.708], [0.623, 9.493, 17.14]]}, "structure_after_r2SCAN": {"cell_angstrom": [10.5, 10.5, 29.0], "elements": "O O Si O O Si O O O O Si Si O Si O O Si Si Si O Si O O O Si Si O O O O Si Si O O O O Si O O O O O Si O Si Si O Si O O O O Si O O O O O O O O Si O Si Si Si O O Si O O O O O Hf O O O O O O Hf Hf Hf Hf O Hf Hf O O O O O O O Hf O Hf O O O O O O Hf O Hf Hf O O Hf O Hf O O O O O Hf Hf Hf O O Hf O O O Hf O O O Hf Hf O O Hf O O O O Hf Hf O O La O O La O O O O O Mg O O O Mg La O La La La", "tags": "1001110011011110011100101001010001101000000101000011000101100111111101012112212121111221111122222121122112221122212211111111222211122122121122221111111111111111111", "positions_angstrom": [[9.89, 7.002, 11.418], [4.109, 6.675, 7.357], [1.584, 4.051, 7.88], [9.418, 1.138, 10.006], [7.514, 5.59, 11.019], [1.558, 4.058, 11.077], [2.352, 7.379, 5.604], [8.678, 5.124, 7.497], [3.775, 2.229, 9.741], [8.852, 3.572, 9.621], [1.629, 8.667, 6.324], [8.579, 6.352, 12.054], [3.65, 10.201, 13.116], [1.392, 9.157, 9.376], [9.695, 9.572, 15.271], [1.655, 8.47, 7.951], [7.398, 9.168, 8.413], [2.23, 9.96, 13.96], [6.685, 8.729, 12.989], [1.213, 9.094, 13.044], [3.836, 0.393, 6.182], [2.869, 3.189, 7.412], [3.015, 6.867, 12.883], [0.127, 3.354, 7.716], [4.546, 6.519, 12.614], [7.943, 5.652, 6.133], [7.91, 9.407, 5.313], [10.356, 9.251, 9.797], [6.96, 10.434, 7.493], [2.127, 8.159, 10.409], [5.672, 6.67, 7.777], [6.789, 10.482, 5.872], [5.194, 10.15, 5.632], [1.955, 0.192, 9.361], [3.014, 3.621, 11.703], [5.534, 3.272, 6.538], [9.191, 10.112, 10.514], [0.074, 8.82, 5.836], [6.182, 8.06, 8.473], [6.534, 6.389, 6.446], [7.602, 4.289, 5.261], [2.514, 9.981, 5.93], [3.943, 3.288, 6.183], [4.24, 10.312, 10.417], [9.007, 8.393, 6.039], [4.692, 0.13, 11.938], [3.984, 0.674, 7.788], [2.973, 6.073, 6.351], [8.116, 2.613, 7.164], [3.692, 1.853, 5.428], [0.426, 2.885, 11.273], [1.728, 4.383, 9.496], [9.042, 3.619, 8.012], [3.614, 4.779, 5.529], [7.008, 1.477, 5.228], [4.987, 6.381, 11.053], [8.846, 6.849, 5.486], [1.526, 0.819, 14.514], [7.79, 9.582, 9.885], [8.65, 8.45, 7.638], [5.913, 5.393, 8.745], [3.481, 0.707, 9.297], [6.116, 9.901, 12.042], [9.38, 2.548, 10.776], [4.314, 2.894, 11.095], [6.051, 5.346, 10.374], [9.125, 10.055, 12.087], [5.604, 3.851, 10.876], [7.038, 2.917, 5.998], [7.737, 7.646, 12.539], [1.665, 5.462, 7.102], [4.908, 1.751, 12.094], [0.821, 6.115, 23.635], [2.035, 4.331, 14.836], [0.568, 4.391, 19.436], [8.462, 7.856, 21.626], [5.741, 0.86, 21.821], [4.549, 2.582, 20.008], [8.506, 2.604, 23.58], [4.162, 9.553, 20.036], [0.816, 2.615, 23.64], [5.803, 9.371, 18.718], [3.144, 7.6, 19.477], [8.91, 2.945, 16.691], [6.427, 5.98, 17.329], [0.814, 9.617, 23.641], [7.214, 4.355, 23.208], [8.889, 7.953, 19.445], [7.137, 7.164, 15.843], [9.34, 8.259, 17.563], [5.333, 7.805, 13.28], [5.847, 4.459, 18.632], [8.462, 4.353, 21.622], [8.506, 9.601, 23.586], [5.741, 4.36, 21.818], [1.964, 7.866, 23.212], [0.491, 0.863, 21.824], [3.294, 1.026, 19.463], [3.212, 7.872, 21.625], [4.742, 6.078, 16.199], [7.69, 2.0, 15.344], [8.462, 0.852, 21.628], [5.741, 7.864, 21.82], [2.18, 0.71, 17.89], [1.281, 7.403, 11.961], [0.489, 7.865, 21.825], [4.626, 2.611, 22.107], [7.212, 7.856, 23.211], [5.09, 3.024, 14.949], [4.474, 7.99, 17.96], [1.962, 0.865, 23.215], [8.511, 6.1, 23.581], [9.877, 2.61, 22.109], [2.105, 3.004, 19.288], [6.065, 2.609, 23.635], [3.257, 9.617, 23.585], [7.563, 4.467, 16.589], [9.81, 1.127, 17.51], [3.792, 4.34, 19.224], [3.927, 4.569, 15.164], [8.06, 8.852, 16.086], [1.099, 5.232, 12.075], [7.052, 7.353, 18.747], [8.995, 0.92, 19.356], [3.212, 4.363, 21.622], [3.262, 6.115, 23.576], [3.259, 2.618, 23.584], [9.879, 6.109, 22.109], [4.476, 6.098, 20.055], [9.963, 9.668, 19.985], [9.872, 2.681, 20.054], [9.875, 9.612, 22.112], [7.21, 0.855, 23.212], [7.7, 2.362, 18.574], [6.068, 6.109, 23.632], [4.629, 6.112, 22.103], [3.693, 3.688, 17.151], [0.491, 4.36, 21.824], [9.782, 6.087, 19.931], [10.449, 4.021, 17.632], [1.966, 4.363, 23.21], [4.624, 9.613, 22.11], [6.064, 9.608, 23.638], [3.212, 0.869, 21.628], [9.616, 0.813, 13.852], [7.0, 9.445, 14.378], [5.02, 5.21, 13.458], [5.814, 2.303, 17.037], [8.898, 5.284, 13.249], [2.158, 5.65, 19.142], [6.432, 9.762, 16.858], [7.576, 9.882, 19.422], [2.63, 9.101, 15.291], [10.773, 4.475, 13.812], [8.502, 2.51, 12.131], [10.124, 3.047, 15.066], [4.842, 0.633, 18.27], [7.264, 3.846, 19.904], [1.616, 2.582, 16.512], [1.54, 8.269, 18.74], [7.036, 3.622, 13.582], [4.787, 8.415, 15.584], [0.868, 9.492, 17.02]]}, "run_times": ["melt and quench of 2 cells with the learned potential PET-MAD, 64 runs (163 atoms): 2,056 to 5,463 s each on 4 vCPUs (AMD EPYC, Intel Xeon).", "r²SCAN relaxation, 126 runs (163 atoms): 130 to 1,142 s each on 16 vCPUs (AMD EPYC, Intel Xeon).", "HSE06 single point, 4 runs (163 atoms): 418 to 1,018 s each on 16 vCPUs (AMD EPYC, Intel Xeon)."]}